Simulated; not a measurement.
{"formula": "Nd2Pt2O7", "space_group": "Fd-3m", "property": "surface energy and band edges", "of": {"face": "(1 1 0)", "terminations": ["NdO2 (out of NdPtO3), with 2 O at 1.54 Å beneath it as cut", "PtO (out of NdPtO3), with 2 O at 1.54 Å beneath it as cut"]}, "method": {"name": "r²SCAN on a slab", "program": "our DFT code"}, "notes": ["The cut shares one plane's atoms unevenly between the two sides, and a face that ends in a whole plane can have very different values.", "The cut breaks 10.4 Nd–O (2.26 to 2.53 Å) and 7.8 Pt–O (2.04 Å) bonds per nm², for the two new faces together.", "The slab's two sides differ, so its energy and stress are their means, and any pair of numbers is in the order of the terminations.", "The slab is bare and stoichiometric. A learned potential (PET-OMat) chose its cut.", "The values leave out spin–orbit coupling.", "The remaining notes are on the crystal's structure and ground state.", "Nd is calculated as trivalent, with its 4f electrons held in the core, so their moment and levels are left out. Its PAW file is pslibrary's, regenerated with an added f projector that was set by agreement with VASP.", "In our tests on compounds of Rh, Ir, Pd, Pt or Au with oxygen or a halogen, the gap in r²SCAN was typically 30 to 50% narrower than HSE06's, which may itself be too wide.", "The ground state's values with spin–orbit coupling are our DFT code's without it, plus the changes that VASP finds in r²SCAN, since our DFT code can't add it with our PAW files that hold 4f electrons in the core."], "caution": "Some of these results are doubtful; see the notes after them.", "structure": {"origin_choice": 2, "cell": {"a": 10.428}, "sites": [["Nd", "16c", 0, 0, 0], ["Pt", "16d", 0.5, 0.5, 0.5], ["O", "8a", 0.125, 0.125, 0.125], ["O", "48f", 0.4161, 0.125, 0.125]], "relaxed_in": "r²SCAN", "starting_structure": "a measured one from the Crystallography Open Database", "slab": {"atoms": 110, "thickness_A": 18.4, "surface_cell": {"a": 7.37, "b": 10.43, "gamma": 90.0}}}, "values": {"mean_surface_energy_J_per_m2": null, "ionisation_energy_eV": null, "electron_affinity_eV": null}, "ground_state": {"method": "r²SCAN", "program": "our DFT code", "energy_above_hull_meV_per_atom": 0, "magnetic_order_without_4f_moments": "none"}, "notes_on_the_results": {"notes": ["As cut, the slab has an electric field inside, from a polar cut or from charge that passes between its sides, and it wasn't relaxed. Another termination of this face needn't have one. Such a field tilts a slab's levels, and makes its energy depend on its thickness. So its figures are unreliable, and none is given as a value."], "on_the_method": {"known_error": "None applies, since it gives no value."}}, "run_times": {"this_property": ["The learned potential PET-OMat, first guess at the structure, which DFT may not use (22 atoms): 9 s on 4 vCPUs (Intel Xeon).", "The learned potential PET-OMat, screening and relaxations of candidate slabs, 5 runs: from 96 s (at most 128 atoms, 1 face) to 3.5 min (at most 128 atoms, 7 faces) on 16 vCPUs, summing to 12 min.", "Our DFT code, r²SCAN single point, 26 runs: from 15 s (66 atoms, 6 k-points, cell with vacuum) to 18 min (176 atoms, 32 k-points, cell with vacuum) on 16 vCPUs, summing to 1.7 h.", "Our DFT code, r²SCAN single point, 4 runs: from 11 s (22 atoms, 36 k-points) to 40 s (44 atoms, 9 k-points, cell with vacuum) on 4 vCPUs, summing to 99 s.", "Our DFT code, r²SCAN relaxation in a fixed cell, 12 runs (cell with vacuum): from 25 s (44 atoms, 9 k-points, 9 steps) to 15 min (176 atoms, 15 k-points, 9 steps) on 16 vCPUs, summing to 45 min.", "Our DFT code, HSE06 single point, 2 runs: 28 s (22 atoms, 4×4×4 k-mesh) and 18 min (44 atoms, 9 k-points, cell with vacuum) on 16 vCPUs.", "Our DFT code, HSE06 single point (110 atoms, 6 k-points, cell with vacuum): 4.9 h on 32 vCPUs (Intel Xeon).", "Our DFT code, r²SCAN single point with band energies, 2 runs (22 atoms, bands at 1 k-point): 7 s (3×3×3 k-mesh) and 9 s (4×4×4 k-mesh) on 4 vCPUs (Intel Xeon).", "Our DFT code, r²SCAN single point with band energies (66 atoms, 64 k-points, bands at 16 k-points, cell with vacuum): 1.8 min on 16 vCPUs (AMD EPYC).", "Our DFT code, HSE06 single point, unfinished (66 atoms, 6 k-points, cell with vacuum): 5.0 h on 16 vCPUs (Intel Xeon).", "Our DFT code, HSE06 single point, out of memory (110 atoms, 6 k-points, cell with vacuum): 1.9 min on 16 vCPUs (Intel Xeon).", "Together these used 284 vCPU-hours.", "These runs were for 6 cuts of its faces together."]}}